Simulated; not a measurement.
{"formula": "CaSn2O5", "space_group": "P-1", "property": "lattice thermal conductivity", "of": {"temperature_K": 600}, "method": {"name": "the phonons' Boltzmann equation with three-phonon, four-phonon and isotope scattering, and wave-like tunnelling between branches, on forces from r²SCAN", "program": "The DFT code, phono3py 4.13 and FourPhonon 1.3, with our own scripts for the force constants", "known_error": "In our test of r²SCAN near 300 K on 7 crystals with such strongly damped phonons, it was typically a factor of 1.4 from the measured value, and mostly too low."}, "notes": ["The crystal is taken as perfectly ordered, and any mixing of its elements on one kind of site, as in a solid solution, would usually lower the conductivity, and greatly if their masses differ widely.", "The conductivity is a mean over directions, for the perfect lattice as it is at 0 K, whether or not that survives to this temperature.", "The force constants were fitted to the forces in 142 randomly displaced supercells, with Born charges found by perturbation theory with r²SCAN.", "The strongest bonds set the cubic forces' share, which says little of a loosely held atom.", "The carriers' medians are weighted by the heat that each mode carries, and that of the free path needn't be the product of the other two. These medians follow whichever modes still carry the heat, so more scattering can raise them.", "Branches are counted from the lowest at each wavevector.", "The phonons' mesh has 441 wavevectors, and a listed mode's share of the heat is that of all its equivalent wavevectors together. The modes nearest Γ also stand for the longer waves that the mesh misses, so their shares, and those of the lowest frequencies, depend on the mesh. The four-phonon rates are sampled at random, so the lifetime and share of a mode that is scattered mostly that way can be far off.", "Tunnelling between branches is in the conductivity, and is left out of the shares of the heat and of the medians.", "An element's sites are numbered in the order in which the structure lists them.", "Wavevectors q are in the reciprocal axes of the conventional cell.", "The values leave out spin–orbit coupling.", "The remaining notes are on the crystal's structure and ground state.", "The gap of an oxide of Zn, Cd, In or tetravalent Sn in r²SCAN is often half the real one."], "caution": "Some of these results are doubtful; see the notes after them.", "values": {"conductivity_W_per_m_K": 2.0, "conductivity_by_axis_W_per_m_K": {"a": 2.3, "b": 1.9, "c": 1.8}, "principal_conductivities_W_per_m_K": [1.7, 2.0, 2.3], "isotopically_pure_conductivity_W_per_m_K": 2.0, "conductivity_in_100_nm_grains_W_per_m_K": 1.8, "conductivity_by_axis_within_one_100_nm_grain_W_per_m_K": {"a": 2.1, "b": 1.7, "c": 1.6}, "frequency_below_which_heat_is_carried_in_100_nm_grains_cm-1": {"50%": 86, "90%": 351}, "percent_of_heat_by_the_lowest_three_branches_in_100_nm_grains": 52, "lattice_thermal_diffusivity_mm2_per_s": 0.69, "isochoric_heat_capacity_MJ_per_m3_K": 2.93, "heat_carriers": {"median_free_path_nm": 4.1, "median_speed_km_per_s": 2.9, "median_lifetime_ps": 1.4, "percent_of_heat_capacity_that_carries_half_the_heat": 0.97}, "frequency_below_which_heat_is_carried_cm-1": {"50%": 62, "90%": 310}, "percent_of_heat_by_frequency_cm-1": {"0 to 100": 61, "100 to 200": 19, "200 to 300": 9, "300 to 400": 3, "400 to 500": 2, "500 to 600": 2, "over 600": 3}, "percent_of_heat_by_branch": {"1": 15, "2": 31, "3": 12, "4": 4, "5": 4, "6": 2, "7 to 48": 32}, "modes_that_carry_the_most_heat": [{"branch": 2, "at": "q = (0, 0, 1/7)", "equivalent_wavevectors": 2, "frequency_cm-1": 24, "speed_km_per_s": 4.0, "lifetime_ps": 31, "percent_of_heat": 5.5}, {"branch": 3, "at": "q = (0, 0, 1/7)", "equivalent_wavevectors": 2, "frequency_cm-1": 42, "speed_km_per_s": 6.1, "lifetime_ps": 6.7, "percent_of_heat": 2.8}, {"branch": 3, "at": "q = (1/9, 0, 0)", "equivalent_wavevectors": 2, "frequency_cm-1": 51, "speed_km_per_s": 6.4, "lifetime_ps": 5.3, "percent_of_heat": 2.7}, {"branch": 2, "at": "q = (1/9, −1/7, 0)", "equivalent_wavevectors": 2, "frequency_cm-1": 27, "speed_km_per_s": 3.2, "lifetime_ps": 17, "percent_of_heat": 2.4}, {"branch": 2, "at": "q = (1/9, 0, −1/7)", "equivalent_wavevectors": 2, "frequency_cm-1": 35, "speed_km_per_s": 3.8, "lifetime_ps": 14, "percent_of_heat": 2.3}, {"branch": 2, "at": "q = (0, 1/7, 0)", "equivalent_wavevectors": 2, "frequency_cm-1": 31, "speed_km_per_s": 3.4, "lifetime_ps": 14, "percent_of_heat": 2.2}, {"branch": 3, "at": "q = (1/9, −1/7, 0)", "equivalent_wavevectors": 2, "frequency_cm-1": 57, "speed_km_per_s": 5.8, "lifetime_ps": 3.7, "percent_of_heat": 1.7}, {"branch": 1, "at": "q = (1/9, 0, −1/7)", "equivalent_wavevectors": 2, "frequency_cm-1": 27, "speed_km_per_s": 3.2, "lifetime_ps": 14, "percent_of_heat": 1.7}], "heat_capacity_weighted_anharmonic_linewidth_percent_of_frequency": 6.7, "cubic_forces_at_classical_thermal_displacements_percent_of_harmonic": 22, "four_phonon_percent_of_heat_carrying_phonons_scattering": 29, "tunnelling_percent_of_conductivity": 37}, "structure": {"cell": {"a": 5.417, "b": 6.108, "c": 7.461, "alpha": 108.29, "beta": 92.13, "gamma": 114.24}, "sites": [["Ca", "2i", 0.3464, 0.7024, 0.2499], ["Sn", "1a", 0, 0, 0], ["Sn", "1b", 0, 0, 0.5], ["Sn", "2i", 0.3706, 0.7363, 0.7628], ["O", "2i", 0.0256, 0.669, 0.871], ["O", "2i", 0.2032, 0.0309, 0.2626], ["O", "2i", 0.263, 0.8581, 0.5656], ["O", "2i", 0.3036, 0.371, 0.6477], ["O", "2i", 0.407, 0.1786, 0.9767]], "relaxed_in": "r²SCAN", "starting_structure": "a guess, made by putting other elements into another crystal's structure, and relaxing or resizing it with learned potentials"}, "ground_state": {"method": "r²SCAN", "program": "dft", "energy_above_hull_meV_per_atom": 68, "magnetic_order": "none"}, "notes_on_the_results": {"notes": ["The direction of the lowest principal value lies 36° from b.", "The conductivity would be 38% higher without four-phonon scattering, and unchanged in the relaxation-time approximation.", "Our own correction for the longest sound waves, which phono3py's mesh samples poorly, gives 9% of the conductivity.", "The grains' walls are taken to scatter every phonon. The conductivity in grains includes 0.76 W/(m K) of tunnelling, which was calculated again with the walls' scattering added to the modes' widths. The values by axis within one grain include tunnelling.", "Tunnelling isn't calculated again for the mean values without four-phonon scattering and with one isotope of each element, but is held at 0.76 W/(m K).", "By the fitted force constants, the lowest optical mode at Γ is 75 cm⁻¹, with 59% of its kinetic energy on Sn (59% on Sn3), 24% on O (13% on O5) and 17% on Ca; and the lowest mode of the waves that double the cell, at q = (0, 1/2, 0), is 47 cm⁻¹, moving the atoms mostly along c, with 67% of its kinetic energy on Sn (34% on Sn3 and 19% on Sn1), 18% on Ca and 15% on O. A mode can be low because its atoms are heavy, so these shares needn't show which atom is held most loosely.", "At 600 K its phonons are strongly damped. Heat then also shifts their frequencies, which is left out, and can change the value by a third or more.", "A separate calculation of its harmonic spectrum, by frozen waves, found no imaginary mode at its own wavevectors.", "The remaining notes are on the crystal's structure and ground state.", "Learned potentials relaxed some other structures of this formula and put them higher, and DFT didn't calculate them, so one may still be lower."]}, "run_times": {"this_property": ["Drawing of randomly displaced supercells: 2 s on 4 vCPUs (Intel Xeon).", "r²SCAN single point, 90 runs: from 7 s (80 atoms, 4 k-points) to 21 s (80 atoms, 9 k-points) on 16 vCPUs (AMD EPYC), summing to 17 min.", "r²SCAN single point, 56 runs: from 12 s (48 atoms, 4 k-points) to 30 s (48 atoms, 2×2×2 k-mesh) on 4 vCPUs (AMD EPYC), summing to 20 min.", "r²SCAN DFPT permittivity and Born charges with their ground state (16 atoms, 80 k-points, further k-points of its own for the field's response): 32 s on 16 vCPUs (AMD EPYC).", "phono3py and FourPhonon, phonon Boltzmann transport with three-phonon scattering and randomly sampled four-phonon processes, after a fit of force constants to given forces (16 atoms, 441 three-phonon q-points): 11 min on 16 vCPUs (AMD EPYC).", "Together these used 9.0 vCPU-hours."]}}